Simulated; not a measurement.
{"formula": "CsCuZnTe2", "space_group": "Cmme", "property": "orbital make-up of the electronic states", "method": {"name": "r²SCAN+rVV10, with Löwdin's projections of the states", "program": "our DFT code", "known_error": "In our tests on 61 crystals, our DFT code and VASP agreed within 0.05 eV on a centre and 1 point on a share nine times in ten, but another choice of orbitals often changes a share by 10 to 60% of itself, and typically moves a centre by 0.1 eV, or by 0.3 for an early metal's d and 0.7 for a metal's p."}, "notes": ["Our DFT code projects the states on free atoms' orbitals, made orthogonal by Löwdin's method, and our own script averages over energy, so counts and shares are approximate.", "A shell's centre is the mean energy of the middle 80% of its filled states, over all its element's atoms, and its marks are the means around their 10% and 90% points. Its count includes its share of the bonds, so a formally empty shell has one too.", "In our tests against measurement (in arXiv:1505.05245 and arXiv:2007.11150), r²SCAN put the d states of Zn and Cd 1.6 to 3.2 eV too high.", "Energies are from the valence-band top, and states are counted down to −12 eV, or −17 for Cs 5p, Zn 3d, Te 5s and Te 5p. A shell may have gaps between its marks, so its centre is a mean and needn't be a level. Weight in a distant band can pull a mark far out, and the centre too.", "The shares of the highest filled and the lowest empty state are means over any states that are degenerate with them. Those within 0.3 eV can differ, since a flatter band nearby can outweigh that state.", "The empty d shell of Cs isn't projected on, so the other atoms' shares take in part of that weight.", "These states are calculated without spin–orbit coupling, which would split Cs 5p and Te 5p.", "The remaining notes are on the crystal's structure and ground state.", "r²SCAN+rVV10 puts Cu's and Ag's filled d levels too high, so such a compound's gap is typically 0.6 to 1.1 eV too narrow, and can close.", "With spin–orbit coupling a gap in r²SCAN+rVV10 is usually too narrow, so it needn't be nearer the real one than the gap without."], "caution": "Some of these results are doubtful; see the notes after them.", "values": {"filled_shells": {"Cs 5p": {"electrons_per_atom": 6.0, "centre_eV": -8.83, "lower_mark_eV": -9.0, "upper_mark_eV": -8.7}, "Cu 3d": {"electrons_per_atom": 9.9, "centre_eV": -1.43, "lower_mark_eV": -2.5, "upper_mark_eV": -0.7}, "Zn 3d": {"electrons_per_atom": 10.0, "centre_eV": -6.8, "lower_mark_eV": -6.9, "upper_mark_eV": -6.7}, "Te 5s": {"electrons_per_atom": 1.8, "centre_eV": -10.85, "lower_mark_eV": -11.4, "upper_mark_eV": -7.8}, "Te 5p": {"electrons_per_atom": 5.0, "centre_eV": -2.14, "lower_mark_eV": -4.3, "upper_mark_eV": -0.5}}, "shares_within_0.3_eV_of_the_valence_band_top_percent": {"Te 5p": 56, "Cu 3d": 35, "Zn 3d": 1, "the rest": 8}, "shares_within_0.3_eV_of_the_conduction_band_bottom_percent": {"Te 5p": 20, "Cu 3d": 1, "the rest": 78}, "shares_of_the_highest_filled_state_percent": {"Te 5p": 59, "Cu 3d": 32, "Zn 3d": 1, "the rest": 8}, "shares_of_the_lowest_empty_state_percent": {"Te 5p": 21, "the rest": 79}}, "structure": {"cell": {"a": 6.516, "b": 14.808, "c": 6.698}, "sites": [["Cs", "4g", 0, 0.25, 0.2341], ["Cu", "4c", 0, 0, 0], ["Zn", "4b", 0.25, 0, 0.5], ["Te", "8m", 0, 0.1042, 0.7198]], "relaxed_in": "r²SCAN+rVV10", "starting_structure": "a calculated one from the Alexandria database"}, "ground_state": {"method": "r²SCAN+rVV10", "program": "our DFT code", "energy_above_hull_meV_per_atom": 78, "magnetic_order": "none"}, "notes_on_the_results": {"notes": ["The highest energy at which Cs 5p holds most of the states is −8.66 eV, and the next band begins 1.60 eV above that.", "The rest of the states lies in shells that aren't named, such as most elements' outer s, or in no orbital, as between the atoms. At the conduction-band bottom it is so large that the named shells are a poor description. Most metals' empty p shells aren't projected on, so their neighbours' counts and shares take in part of that weight."]}, "run_times": {"this_property": ["Our DFT code, r²SCAN+rVV10 single point with density of states (10 atoms, 100 k-points, 900-point k-mesh for the density of states): 18 s on 16 vCPUs (AMD EPYC)."]}}